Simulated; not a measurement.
{"formula": "SnGe2Si", "space_group": "I-42d", "property": "large polarons", "method": {"name": "r²SCAN, by Fröhlich's model and Feynman's solution of it, from the band masses, the Born charges and the vibrations at Γ", "program": "dft", "known_error": "In our tests on six simple semiconductors and halides, the electrons' coupling lay within 20% of the value that follows from measurements in five (listed by Devreese, arXiv:cond-mat/0004497) and was half of it in CuCl (whose measured phonon we took from memory), and holes, edges of d or f bands and compounds of Pb, Bi or Po weren't tested."}, "notes": ["Spin–orbit coupling is left out. Where an edge is made of the levels of Sn, other than s levels, it can change that carrier's mass severalfold, and the other values change with the mass.", "Masses are in electron masses, at the polar phonons' energy from each band edge, and α is the Fröhlich coupling. The model leaves out short-range forces, which can trap a carrier whatever its α.", "Here k is in the reciprocal vectors of the cell that is given."], "caution": "Some of these results are doubtful; see the notes after them.", "values": {"electron_frohlich_coupling": null, "electron_polaron_binding_meV": null, "electron_polaron_mass_m_e": null, "hole_frohlich_coupling": 0.016, "hole_polaron_binding_meV": 0.3, "hole_polaron_mass_m_e": 0.24, "mean_longitudinal_polar_phonon_meV": 18}, "structure": {"cell": {"a": 5.837, "c": 11.575}, "sites": [["Sn", "4a", 0, 0, 0], ["Ge", "8d", 0.2837, 0.25, 0.125], ["Si", "4b", 0, 0, 0.5]], "relaxed_in": "r²SCAN", "starting_structure": "a calculated one from the Alexandria database"}, "ground_state": {"method": "r²SCAN", "program": "dft", "energy_above_hull_meV_per_atom": 38, "magnetic_order": "none"}, "notes_on_the_results": {"notes": ["ε∞ is 16.16 and ε₀ is 16.5, and 1/ε∞ − 1/ε₀, as a mean over directions, is 0.00127. The longitudinal polar modes that screen most lie between 13 and 44 meV. One mean stands for them only roughly.", "Electrons, at the zone-boundary point k = (0.5, 0.5, 0): the conductivity mass is 0.14, and α uses ⟨√m⟩² = 0.17, over 2 bands. Summed over the polar modes, α is 0.01, and with a mean phonon of 18 meV the length √(ħ/2mω) is 35.5 Å. The polaron is bound by 0.26 meV, and its mass is 0.15. With the band's anisotropy, the coupling adds to the polaron's mass, to first order, as α = 0.02 would in a round band. By direction and band, the masses run from about 0.084 to 1.3 or more, so one mass stands for them only roughly. None of these numbers for the electrons counts as a value, since in r²SCAN another valley at a point near k = (0, 0, 0.38), or a flat stretch of the band, lies within 0.05 eV of their edge, and the model leaves that out.", "Holes, at Γ: the conductivity mass is 0.23, and α uses ⟨√m⟩² = 0.22, over 3 bands. Summed over the polar modes, α is 0.02, and with a mean phonon of 18 meV the length √(ħ/2mω) is 30.4 Å. The polaron is bound by 0.30 meV, and its mass is 0.24. By direction and band, the masses run from about 0.037 to 0.67 or more, so one mass stands for them only roughly.", "Each band within 0.12 eV of an edge is calculated out to 0.4 Å⁻¹ from it, and interpolated smoothly between the calculated directions. The conductivity mass is from the carriers' mean squared speed in those bands, by Boltzmann's weights. Their kT is set to two fifths of the phonons' energy, so that a parabolic band's current would be carried at that energy.", "For the coupling and the range of masses, a band is taken as a parabola in each direction, which understates α and the polaron's mass where it flattens further out. Where it doesn't reach the phonons' energy, the parabola is fitted where it comes nearest to that, and is rough. In the coupling, a split-off band counts by its Boltzmann factor at 300 K, or is left out if it's over 0.04 eV away and flat in some direction. A polaron's mass is the conductivity mass times the factor that Feynman's whole solution gives for the ellipsoid that best fits its band.", "With so narrow a calculated gap, ε∞ and a light band's mass can be far off, and the polarons' values with them.", "The remaining notes are on the crystal's structure and ground state.", "At its size, the gap in r²SCAN is typically 20 to 40% too narrow, by our tests, and can be under half the real one."]}, "run_times": {"this_property": ["r²SCAN DFPT Γ-point phonons, permittivity and Born charges with their ground state (8 atoms, 200 k-points, 2,025-point k-mesh for the density and further k-points of its own for the field's response): 1.8 min on 16 vCPUs (AMD EPYC).", "r²SCAN single point with band energies, 5 runs (8 atoms, 147 k-points): from 9 s (bands at 6 k-points) to 17 s (bands at 49 k-points) on 4 vCPUs (AMD EPYC), summing to 65 s.", "Together these used 33 vCPU-minutes."]}}